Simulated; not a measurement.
{"formula": "BN", "space_group": "F-43m", "property": "relaxed structure and ground state", "method": {"name": "PBEsol", "program": "dft", "in_general": "The crystal is relaxed with density functional theory in a plane-wave PAW code, using PBEsol, a GGA functional, with spin. DFT starts from a learned potential's guess (PET-MAD or PET-OMat) where that lies near the starting structure, and from the starting structure too where the guess goes far. A few collinear magnetic orders are tried wherever a moment survives, and the relaxation keeps the starting symmetry unless such an order lowers it. All this is at 0 K, for perfectly ordered crystals, without zero-point energy, spin–orbit coupling, a Hubbard U or long-range dispersion forces."}, "values": {"volume_Å3_per_atom": 5.86, "density_g_per_cm3": 3.52, "formation_energy_eV_per_atom": -1.348, "band_gap_eV": 4.3, "least_direct_gap_eV": 8.81, "magnetic_order": "none"}, "structure": {"cell": {"a": 3.606}, "sites": [["B", "4a", 0, 0, 0], ["N", "4c", 0.25, 0.25, 0.25]], "relaxed_in": "PBEsol", "starting_structure": "a measured one from the Crystallography Open Database", "before_relaxation": {"space_group": "F-43m", "cell": {"a": 3.615}, "sites": [["B", "4a", 0, 0, 0], ["N", "4c", 0.25, 0.25, 0.25]]}}, "measured": ["Measured at an unlisted temperature: a = 3.615 Å (Wyckoff, Crystal Structures, volume 1, 1963; COD 9008834). That crystal was made under high pressure. The relaxed volume is 0.8% smaller."], "notes_on_the_results": {"notes": ["Relaxed BN: space group F-43m, 2 atoms in the primitive cell, 5.86 Å³ per atom, 3.52 g/cm³", "Neighbours: B has 4 N at 1.56 Å. N has 4 B at 1.56 Å.", "Formation energy: −1.348 eV per atom, from α-rhombohedral B (space group R-3m) and N₂ molecules.", "Magnetism: no moments survive from a start with parallel spins.", "Band gap (PBEsol): 4.30 eV, indirect, from Γ to X. The least direct gap is 8.81 eV, at Γ."]}, "run_times": {"this_calculation": ["PBEsol single point, 2 runs (2 atoms): 3 s (9×9×9 k-mesh, spin-polarised) and 3 s (15×15×15 k-mesh) on 4 vCPUs (Intel Xeon).", "PBEsol relaxation (2 atoms, 9×9×9 k-mesh, 4 steps): 3 s on 4 vCPUs (Intel Xeon).", "PBEsol single point with band energies, 2 runs (2 atoms, 9×9×9 k-mesh): 1 s (bands at 146 k-points) and 1 s (bands at 5 k-points) on 4 vCPUs (Intel Xeon).", "Together these used 44 vCPU-seconds."]}}